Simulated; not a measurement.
{"formula": "Cs2RhCl2F4", "space_group": "I4/mmm", "property": "band gap", "method": {"name": "HSE06, without phonons or spin–orbit coupling", "program": "dft", "known_error": "In our one test on a magnet of a 4d or 5d metal HSE06's gap was about 2 eV wider than the measured one, and in 44 magnetic insulators of 3d metals it missed by 0.7 eV on average."}, "notes": ["An atomic sphere holds only a third to three quarters of a 4d or 5d ion's spin.", "Coordinates of k are in the reciprocal axes of the conventional cell.", "The remaining notes are on the crystal's structure and ground state.", "r²SCAN can choose the wrong magnetic order, or give one to a crystal that really has none."], "caution": "The crystal's structure or ground state is in some doubt; see the notes after the results.", "values": {"band_gap_eV": 2.02, "gap_type": "direct", "valence_top_at": "zone-boundary point k = (0, 0, 1)", "conduction_bottom_at": "zone-boundary point k = (0, 0, 1)", "least_direct_gap_eV": 2.02, "sizes_of_the_largest_moments_within_atomic_spheres_μB": {"Rh": 0.64}}, "structure": {"cell": {"a": 7.018, "c": 8.477}, "sites": [["Cs", "4d", 0, 0.5, 0.25], ["Rh", "2a", 0, 0, 0], ["Cl", "4e", 0, 0, 0.276], ["F", "8h", 0.1927, 0.1927, 0]], "relaxed_in": "r²SCAN", "starting_structure": "a calculated one from the Alexandria database"}, "ground_state": {"method": "r²SCAN", "program": "dft", "energy_above_hull_meV_per_atom": 7, "band_gap_eV": 0.49, "magnetic_order": "ferromagnetic", "kind_of_order_is_decided_in_this_method": false}, "notes_on_the_results": {"notes": ["Both edges belong to the minority spin.", "The remaining notes are on the crystal's structure and ground state.", "The magnetic order is undecided, since the lowest states are too close to rank with confidence.", "The gap depends on the order: in r²SCAN and on the same k-points, another state, with opposed spins and no net moment, has a gap that is 0.09 eV wider.", "The ground state leaves out spin–orbit coupling, which is strong on Rh, and can change or remove the moments, and with them the order and any gap."]}, "run_times": {"this_property": ["HSE06 single point with band energies (9 atoms, 45 k-points, bands at 4 k-points, spin-polarised): 23 s on 16 vCPUs (Intel Xeon)."]}}